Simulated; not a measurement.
{"material": "amorphous Si₂₉Ga₈Te₆₃", "nominal_atomic_percent": {"Ga": 8.0, "Si": 29.0, "Te": 63.0}, "how_its_cells_were_made": "A learned potential (a NEP) cooled 6 melts of about 100 atoms (starting temperature 1200 K) at 0.7 K/ps, under 0.3 GPa, and another, PET-MAD, annealed them. VASP, in r²SCAN+rVV10 without spin, then relaxed each glass's atoms and volume at 0 K. The melts were cooled under a load, which was chosen to bring six trial glasses near their measured densities. So fast a quench leaves more disorder than a real glass has, and the composition may really crystallise or unmix.", "cell": "Number 5 of 6. One cell's values scatter about the glass's.", "atoms_in_the_cell": {"Ga": 8, "Si": 29, "Te": 63}, "structure": {"method": "A learned potential's quench, last relaxed in r²SCAN+rVV10 by our DFT code.", "cubic_cell_side_angstrom": 15.196, "positions_angstrom": {"Ga": [[5.11, 10.08, 13.96], [6.68, 5.78, 14.11], [12.05, 6.82, 12.51], [4.21, 3.72, 13.26], [9.53, 14.33, 5.67], [13.19, 12.45, 3.89], [14.76, 6.03, 6.59], [4.56, 12.71, 0.95]], "Si": [[0.25, 9.64, 5.35], [10.47, 6.13, 9.54], [10.49, 7.19, 0.71], [12.17, 2.47, 10.74], [8.73, 9.41, 9.24], [14.81, 1.96, 2.31], [12.58, 9.09, 3.01], [5.67, 8.83, 5.51], [2.46, 14.89, 2.08], [12.87, 13.96, 10.38], [14.9, 14.93, 10.94], [1.04, 14.96, 9.04], [5.39, 9.08, 7.83], [0.22, 11.75, 10.32], [2.39, 8.89, 5.95], [2.93, 4.87, 7.08], [7.36, 12.36, 12.14], [6.14, 0.36, 1.64], [12.65, 10.14, 0.95], [11.87, 1.28, 2.92], [7.6, 12.94, 14.44], [10.0, 0.06, 11.38], [3.44, 7.34, 14.11], [5.05, 2.4, 6.9], [8.24, 10.81, 7.41], [8.4, 15.1, 2.15], [12.25, 4.61, 9.68], [2.94, 1.71, 0.86], [2.85, 6.6, 5.48]], "Te": [[8.92, 10.46, 11.58], [2.08, 12.61, 8.84], [3.12, 9.37, 0.31], [2.97, 8.73, 8.47], [7.05, 7.54, 9.02], [9.54, 6.25, 11.86], [13.11, 0.91, 0.75], [2.93, 1.31, 9.75], [8.09, 9.49, 5.2], [2.96, 1.39, 13.59], [0.17, 12.14, 5.38], [13.0, 9.47, 12.41], [5.14, 2.62, 1.84], [11.53, 13.57, 12.48], [11.54, 10.62, 4.67], [13.2, 3.28, 3.71], [11.13, 8.57, 9.16], [5.97, 11.52, 8.18], [9.64, 5.23, 7.33], [0.84, 4.78, 8.47], [8.21, 13.19, 3.76], [4.97, 0.27, 8.25], [12.29, 5.81, 14.88], [12.09, 14.78, 4.83], [8.06, 6.53, 0.97], [13.24, 11.93, 9.02], [4.32, 5.39, 0.26], [14.61, 9.4, 14.69], [14.62, 0.66, 7.43], [10.19, 2.39, 12.32], [5.48, 7.82, 12.6], [0.85, 5.5, 4.33], [10.01, 12.55, 7.55], [6.89, 2.29, 5.2], [5.04, 4.42, 8.46], [1.98, 12.74, 0.83], [0.32, 9.31, 10.95], [10.48, 9.58, 14.93], [3.9, 10.41, 4.64], [12.4, 4.31, 7.14], [2.96, 5.04, 11.39], [0.74, 0.26, 3.82], [14.45, 2.04, 11.85], [4.71, 14.16, 3.25], [13.93, 5.85, 10.96], [7.59, 14.59, 10.93], [13.17, 12.56, 1.28], [6.67, 11.03, 0.75], [4.86, 11.94, 12.11], [8.9, 1.38, 6.82], [11.03, 7.1, 3.18], [1.21, 3.51, 1.19], [9.52, 2.11, 2.62], [5.64, 14.62, 14.49], [0.29, 13.04, 12.52], [11.43, 0.51, 9.18], [5.22, 6.53, 4.53], [6.74, 3.63, 12.71], [9.57, 14.24, 0.06], [15.11, 8.83, 2.96], [13.83, 8.42, 6.84], [3.04, 2.93, 5.48], [1.34, 6.41, 13.14]]}}, "density": {"method": "The volume that VASP's r²SCAN+rVV10 gave after the learned potential's quench.", "known_error": "It was about 4% under the measured density in 32 chalcogenide glasses and films.", "g_per_cm3": 4.45}, "thermal_conductivity": {"method": "Calculated by the harmonic theory of Allen and Feldman, in r²SCAN+rVV10 without spin, by our plane-wave PAW DFT code. That relaxed the cell's atoms again at its volume, to 0.003 eV/Å, and found its force constants by perturbation theory, at 420 eV and Γ. They were interpolated to 4×4×4 wavevectors, with the long-ranged forces of the Born charges. A mode's diffusivity sums its couplings to the others by the heat flux, and we gave that sum's delta function a Gaussian's standard deviation of 0.36 meV, which is four spacings of the lower half of the modes. The modes have Bose–Einstein statistics, and the structure is frozen at every temperature. Anharmonicity, the long free paths of sound waves, any electrons' heat and a film's interfaces are left out.", "known_error": "It usually reads low, and it failed its check on changes. For about 35 chalcogenide glasses and films at room temperature, it gave a median of about 0.75 of the measured value, and 0.6 to 1.15 for eight in ten. Most bulk selenides read about 0.7, as did Ge₂Sb₂Te₅, the best-measured film, while one laboratory's films and two Te-rich glasses mostly read high. It followed the changes among bulk Ge–Ga–Se glasses, but among like tellurides it did worse than assuming none. Other temperatures are unchecked, and many such glasses soften or crystallise below 600 K.", "at_300_k_w_per_m_k": 0.113, "along_x_y_and_z_at_300_k_w_per_m_k": [0.132, 0.12, 0.0877], "by_temperature_w_per_m_k": {"100 K": 0.104, "150 K": 0.109, "200 K": 0.111, "250 K": 0.113, "300 K": 0.113, "400 K": 0.114, "500 K": 0.115, "600 K": 0.115}}, "dielectric_response": {"method": "Perturbation theory in r²SCAN+rVV10 by our DFT code, on one shifted k-point, with the ions' part from the harmonic modes at Γ. One soft mode can dominate that part in a cell.", "known_error": "These weren't checked against measurements, and defect levels in a quenched cell's gap can inflate them. In 99 chalcogenide cells the electronic constant was a median 6% above that of a method in VASP, and the static one 9%. In this cell, the program warned that the k-points may be too few for this response.", "electronic_dielectric_constant": 8.87, "static_dielectric_constant": 11.6, "mean_born_charges_e": {"Ga": 2.22, "Si": 1.55, "Te": -1.0}}, "run_times": ["r²SCAN+rVV10 relaxation, perturbation theory with a field and Allen–Feldman sums in our DFT code (100 atoms): 4,107 s on 16 vCPUs (AMD EPYC)."]}